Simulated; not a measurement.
{"formula": "ZnGaAlO4", "space_group": "Imma", "property": "point defect", "of": {"defect": "Mg on Al's site"}, "method": {"name": "r²SCAN supercell at one k-point, searched from several starting structures in PBEsol, corrected for its size, and set against HSE06's band edges", "program": "VASP 6.6.1, with our DFT code for the band edges and the permittivity, and pydefect 0.10.1 for the correction", "known_error": "Twenty-four acceptors' levels were 0.26 eV from measured ones on average, and mostly too deep, and localised holes were up to 0.8 eV too deep; formation energies were 0.5 eV off for Schottky and Frenkel pairs, nearly all in halides, and a like calculation of neutral oxygen vacancies was 0.8 eV off."}, "notes": ["Charges from +1 to −1 were calculated, in a supercell of 84 atoms whose images lie 10.0 Å apart. There, at one mean-value k-point, away from Γ, VASP relaxed eight defect structures with PBEsol, and then, with r²SCAN, the best at each charge that the defect held. A relaxation stops, often at its first step in the second functional, once it is predicted to gain under 4 meV more in the first or 8 meV in the second, and that gain is counted. One that runs out of steps may have up to 50 meV left. The size correction (after Kumagai and Oba) uses a static permittivity of 9.4 to 9.7 by axis.", "The remaining notes are on the crystal's structure and ground state.", "The gap in r²SCAN is typically 20 to 30% too narrow, by our tests."], "caution": "Some of these results are doubtful; see the notes after them.", "structure": {"cell": {"a": 5.76, "b": 5.835, "c": 8.22}, "sites": [["Zn", "4e", 0, 0.25, 0.6266], ["Ga", "4a", 0, 0, 0], ["Al", "4c", 0.25, 0.25, 0.25], ["O", "8h", 0, 0.0309, 0.2414], ["O", "8i", 0.2298, 0.25, 0.0176]], "relaxed_in": "r²SCAN", "starting_structure": "a calculated one from the Alexandria database"}, "values": {"host_band_gap_eV": 5.1, "stable_charges": [0, -1], "further_charges_may_be_stable": true, "transition_levels": [{"charges": "0/-1", "above_valence_band_eV": 0.92, "below_conduction_band_eV": 4.18, "kind": "hole localised at the defect"}], "formation_energy_with_fermi_level_at_valence_band_top_eV": {"0": 1.86, "-1": 2.78}, "formation_energy_with_fermi_level_in_mid_gap_eV": 0.23, "growth_for_these_energies": {"favours_the_defect": "most", "chemical_potentials_from_elements_at_0_K_eV": {"Mg": -4.87, "Al": -6.85}, "in_equilibrium_with": ["the phases into which the crystal would decompose, in its place", "O₂ gas at 1000 K and 1 bar", "solid ZnAl₂O₄ from the Materials Project", "solid ZnGa₂O₄ from the Materials Project", "solid ZnO from the Materials Project", "solid MgGaAlO₄ from OQMD"]}, "unpaired_electrons": {"0": 1, "-1": 0}}, "ground_state": {"method": "r²SCAN", "program": "our DFT code", "energy_above_hull_meV_per_atom": 8, "magnetic_order": "none"}, "notes_on_the_results": {"notes": ["Aligned by the mean electrostatic potential, HSE06's valence-band top lies 0.88 eV below r²SCAN's, and its conduction-band bottom 0.29 eV above r²SCAN's, whose gap is 3.93 eV with the supercell's settings. Unless it is said below, a deep level stays put while those edges move, so its depth changes by that edge's shift.", "At the level (0/−1) the hole is localised on a single O (one with 1 Al, 1 Ga, 1 Mg and 1 Zn neighbours). Its energy is taken from the orbital that it empties, in the distorted cell with that orbital filled, since r²SCAN would spread it out, and moves with the valence-band top from r²SCAN to HSE06. In our tests holes that spread this far over their neighbours came out 0.2 to 0.3 eV too deep in a cell of the usual size. It isn't known whether the defect can turn positive, since no starting structure put a second hole into the first one's distortion.", "At a charge of −1, it has 6 O at 2.04 Å, where Al had 6 O at 1.92 Å. At a charge of 0 the defect has the localised hole. 41% of its orbital is on one O, with 14% on one Zn and 8% on another O nearby. The first O's bond to Al, of 1.88 Å, lengthens by 0.05 Å, its bond to Zn, of 1.93 Å, lengthens by 0.02 Å, its bond to Ga, of 1.96 Å, lengthens by 0.08 Å, and its bond to Mg, of 2.05 Å, lengthens by 0.11 Å.", "These energies put the crystal 8 meV per atom above its competing phases of other formulas, which is within the functional's error, so it is taken as level with them, which narrows the chemical potentials' range or fixes them.", "The following capture's numbers are only for information, and aren't settled, since the carrier is loosely trapped, and in GaN such a one's emission came out 0.8 eV too low. At a charge of 0 the defect can capture an electron from the conduction-band bottom, which frees 4.18 eV. The atoms then move, by 1.1 amu^½ Å in mass-weighted distance, and give 0.64 eV to phonons, so the emission peaks at 3.54 eV. Of that relaxation, 0.33 eV is the correction for the cell's size, mostly for the ions' polarisation beyond it. The motion and its forces are only those within the cell. By the forces that set off that motion, the phonons' mean energy is 70 meV, and so the Huang–Rhys factor is 9.2. That makes the band 0.50 eV wide at half its height in the cold, and 0.53 eV at 300 K. The two states' parabolas cross 4.9 eV up, which is the classical barrier to capture without light. Any error in HSE06's gap passes into these energies.", "By this method a hole also traps itself in the perfect crystal, by 0.31 eV, so no more than the rest of its depth binds it to the defect.", "O₂ is taken as no richer than at 1000 K and 1 bar, and all else is at 0 K. With the Fermi level less than 2.32 eV below the conduction-band bottom its energy is below zero, so it would form until it had pushed the Fermi level back.", "Only the nearest neighbours are listed, so longer bonds may be left out. HSE06 often makes so wide a gap too narrow, by a few tenths of an eV or, in the widest, by over 2 eV, so levels may lie further from one edge or both than is given, and one just inside the true gap may be missed. The edges' error also passes into the formation energies of charged states, and of those with a shallow or localised carrier."]}, "run_times": {"this_property": ["Our DFT code, r²SCAN single point (14 atoms, 4×4×4 k-mesh): 5 s on 4 vCPUs (Intel Xeon 6975P-C).", "Our DFT code, HSE06 single point with band energies (14 atoms, 48 k-points, bands at 2 k-points): 25 s on 16 vCPUs (Intel Xeon).", "Our DFT code, r²SCAN single point with band energies (14 atoms, 5×5×5 k-mesh, bands at 4 k-points): 9 s on 4 vCPUs (Intel Xeon 6975P-C).", "Our DFT code, r²SCAN DFPT Γ-point phonons, permittivity and Born charges with their ground state (14 atoms, 4×4×4 k-mesh, further k-points of its own for the field's response): 63 s on 4 vCPUs (Intel Xeon 6975P-C).", "pydefect, finite-size charge corrections, 13 runs: 2 to 3 s each on 4 vCPUs (AMD EPYC), summing to 33 s.", "Its runs, timed or not, include those on the perfect crystal, and any on an element, but not those behind its hull of competing phases."]}}